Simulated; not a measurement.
{"formula": "Ti2Rh3Ge", "space_group": "Cmmm", "property": "electric field gradients and quadrupole couplings", "method": {"name": "r²SCAN", "program": "dft", "known_error": "In our tests on 74 crystals, 83 quadrupole couplings of various elements lay typically 10% from the measured ones, and within 25% four times in five, though small ones can be far off."}, "notes": ["The gradients are for atoms at rest. Vzz is the tensor's principal value of largest size. A coupling is the size of eQVzz/h, for the isotope's tabulated quadrupole moment Q (Stone, IAEA, INDC(NDS)-0833, 2021). A site's number counts its element's sites in the structure's order."], "caution": "Some of these results are doubtful; see the notes after them.", "values": {"sites": {"Ti": {"Vzz_1e21_V_per_m2": -2.64, "asymmetry": 0.27, "Vzz_axis": "along c", "isotope": "49Ti", "quadrupole_coupling_size_MHz": 15.8, "highest_NQR_line_MHz": 3.36}, "Rh1": {"Vzz_1e21_V_per_m2": -5.44, "asymmetry": 0.74}, "Rh2": {"Vzz_1e21_V_per_m2": 4.23, "asymmetry": 0.77}, "Ge": {"Vzz_1e21_V_per_m2": 3.78, "asymmetry": 0.39, "isotope": "73Ge", "quadrupole_coupling_size_MHz": 17.9, "highest_NQR_line_MHz": 2.95}}}, "structure": {"cell": {"a": 4.06, "b": 12.177, "c": 3.5}, "sites": [["Ti", "4i", 0, 0.3362, 0], ["Rh", "2c", 0.5, 0, 0.5], ["Rh", "4j", 0, 0.1682, 0.5], ["Ge", "2a", 0, 0, 0]], "relaxed_in": "r²SCAN", "starting_structure": "a calculated one from the Alexandria database"}, "ground_state": {"method": "r²SCAN", "program": "dft", "energy_above_hull_meV_per_atom": 97, "magnetic_order": "none"}, "notes_on_the_results": {"notes": ["At Rh1, Rh2 and Ge, a coarser mesh of k-points may change the gradient by up to a quarter, or by 0.04 × 10²¹ V/m² where it is small."]}, "run_times": {"this_property": ["r²SCAN single point with electric field gradients (6 atoms, 4,500 k-points): 19 s on 16 vCPUs (AMD EPYC).", "r²SCAN single point with electric field gradients (6 atoms, 2,112 k-points): 25 s on 4 vCPUs (AMD EPYC).", "Together these used 6.7 vCPU-minutes."]}}